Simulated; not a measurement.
{"title": "A matched pair for the selective deposition of Mo: MoF₆, with Si(nPr)(OMe)₃ as the inhibitor, on Mo(110) and on SiO₂", "precursor": "MoF₆ [molybdenum hexafluoride]", "inhibitor": "Si(nPr)(OMe)₃ [trimethoxy(propyl)silane]", "co-reactant": "H₂ [hydrogen]", "series": ["Selective deposition: each precursor, after Si(nPr)(OMe)₃ [trimethoxy(propyl)silane], on two surfaces. The first is bare Mo(110), and the second is amorphous SiO₂ with 4.1 OH per nm²", "Selective deposition: MoF₆ [molybdenum hexafluoride], after each inhibitor, on two surfaces. The first is bare Mo(110), and the second is amorphous SiO₂ with 4.1 OH per nm²"], "method": "Plane-wave PAW DFT, on periodic slabs. Learned potentials quenched any glass and proposed the poses and paths, and r²SCAN+rVV10 refined the lowest, so it gives the structures, bond lengths and charges. The other functionals' energies are single points on those structures, with hybrids only where the slab has a gap. A lower pose or path may exist, and only a few sorts of first reaction were searched. On a layer those were up to three sorts at what is left of the surface, and one attack on the inhibitor.", "known_errors": "Such calculations failed our test of whether they predict a measured selectivity. A kinetic rule, which we fixed beforehand, turned their energies into a call of growth on one surface, on the other, or with no selectivity. It was right for 22 of 50 published cases (44%), where always saying “no selectivity” is right for 25. Of the 25 selective cases it got 6 and had 3 backwards, and it called 9 of the other 25 selective. Where all the functionals agreed it was right for 19 of 38. On 24 further cases it got 11, as does that same guess. This tests the slabs, the energies and that rule together, and says nothing of any one energy's accuracy. The simpler comparisons of rates that are given here weren't tested themselves, and neither they nor the methods' agreement should be read as a forecast of whether or where a film grows. Each surface is one small, ideal patch, which is taken to stay as it is. A rate is that of the most reactive site that was found, however scarce, so a face with few such sites can seem as reactive as one with many. Steps, grain boundaries, dirt, later reactions, the precursor's decomposition in the gas and the growth of nuclei are left out, so a ratio of first steps' rates isn't a film's selectivity. This method's transition states missed our check against measurements: r²SCAN+rVV10 put 18 of 19, mostly of small molecules on silicon and metals, lower against the gas than experiments do, and was off by 0.38 eV on average (76% of their mean size, or 3.7 decades in a rate at 250 °C), and rev-vdW-DF2 by 0.30 eV (59%). A second check judged r²SCAN+rVV10's mean errors by pass marks that we fixed beforehand. Its measurements are mostly of small molecules, and its desorptions mostly of weakly bound ones, near 200 K. The 55 free-energy barriers to desorption from metals were 22% off, mostly too high, which passes, but is no better than guessing one value for all (rev-vdW-DF2 was 30% off, mostly too low, and misses). Without Au and Ag r²SCAN+rVV10's error is 32%, which would miss. The 31 on bare oxides and graphite were 18% off, which passes (rev-vdW-DF2 was 29% off, and misses). The 20 prefactors of desorption were 1.5 decades off, mostly too high, which only just passes, but is no better than guessing one value for all. The 16 free-energy barriers to a first reaction on metals were 26% off, mostly too low, which misses (rev-vdW-DF2 was 26% off, mostly too low, and misses). The 14 free-energy barriers to a layer's decomposition on metals were 51% off, mostly too high, which misses, and is no better than guessing one value for all (rev-vdW-DF2 was 50% off, and misses). The worst was four times too high, in a perfect layer that left its fragments no free site, and 3 more layers gave no value. The 10 chances that a precursor reacts at a collision were 4.2 decades off, too high in 8, which misses, and is no better than guessing one value for all (rev-vdW-DF2 was 4.0 decades off, too high in 8, and misses). About half of those references are our estimates from the dose that saturates a face, whereas the calculation is for its best site. The 12 chances that H₂ or CH₄ reacts at a collision with a metal were 1.6 decades off, too high in 12, which passes (rev-vdW-DF2 was 1.0 decades off, too high in 10, and passes). The 43 full layers' densities were 27% off, which misses. On metals the outcome was right for 42 of 43 molecules that react on heating, and 18 of 27 that leave whole, which misses. Another 5 of its slowest cases hadn't ended. No rate was checked for a precursor of Mo, Ru or Hf, on a native oxide, or for any precursor on a layer. The SiO₂ slab isn't in its lowest form. The values here count from the slab as it was prepared, unless they say otherwise.", "definitions": "Energies are electronic ones, in eV, with no zero-point term. A binding energy, a top and a reaction energy count from the surface and the molecule apart, and are negative where they lie lower. A reaction's top is its highest saddle, or what stands in for one, and its products may lie higher still. Its barrier is that top above the whole molecule's bound state, as it's given. No barrier was searched between that state and the gas or a path's start, so the desorption barrier is taken as the binding's size. A reaction's values are those of the site where its path was followed, and its product may lie lower at another. A table of the fastest reaction's rates takes each method's own fastest at each temperature. But on a layer each reaction's way in from the gas was followed too, and gives the top where it's the harder step. A layer's loss counts from the intact layer, with any co-reactant apart. It's that of one of the better-held molecules, so a weaker one may go sooner, and the last ones later. A method that has no value for it is given r²SCAN+rVV10's in the fates. Those and the uptakes are a freshly dosed layer's, before any co-reactant. A star marks what is bound to the surface, and ·H a molecule or ligand that has taken up a hydrogen.", "rates": {"about": "Rates are by transition-state theory, from each named method's energies on r²SCAN+rVV10's structures, with a value for each temperature. The spread is the range of the methods' logarithms. rev-vdW-DF2 and optB88-vdW are close kin, so their agreement shows little. Gases are ideal, with their translation, rigid rotation, symmetry number and spin. Calculated vibrations are r²SCAN+rVV10's harmonic ones, of the whole molecule and of the surface's light atoms that it engages. A small imaginary one counts as real, and any under 50 cm⁻¹ is raised to that. Vibrations from the clean face are r²SCAN+rVV10's harmonic ones for the same sort of state without the inhibitor, so they leave out any entropy that crowding takes. Estimated vibrations come from a rule of ours, which turns a gas's rigid motions into soft vibrations and is fitted to calculated ones, so their prefactors are only typical ones. On 919 calculated states, most of them outside that fit, it misses the free energy's thermal part by 12% on average (about 13-fold in a rate at 280 °C), and by far more with bulky ligands, so it's shifted to match a like calculated state where there is one. Every site is taken to cover 0.2 nm², to match the calculated one, to ignore its neighbours and to trap each molecule that strikes it while it's empty. Desorption follows from that by detailed balance. “At once” marks a constant over kT/h, about 10¹³ s⁻¹, where this theory fails and no spread is given. A reaction's rate is how fast an unreacted site is converted for good, if that were its only reaction. A product can fall back until its by-product leaves, or until a further step uses it up, which is assumed to take a second. Only the time that a site spends unreacted is counted, so a rate can exceed that step's. A reaction with no barrier, whose product lies below the bound molecule, is taken straight from the gas, with no wait as that molecule, so its rate is an upper limit. A layer's group that leaves as a molecule counts as lost only once it's in the gas. An H atom that splits off an arriving molecule on a metal is assumed not to return. The rate includes the wait for a molecule, so it can't exceed the collisions, and methods that all reach that limit may still differ on the barrier. Tunnelling, other conformers and a weakly bound molecule's free gliding are left out, so the spread isn't the whole error. These are single steps on an ideal face, and not rates of growth.", "celsius": [250, 400, 550], "pressures_Pa": {"precursor": 10, "inhibitor": 100, "co-reactant": 100}}, "surfaces": {"Mo(110)": {"is": "bare Mo(110)", "work_function_eV": {"r²SCAN+rVV10": 4.74}}, "SiO₂": {"is": "amorphous SiO₂ with 4.1 OH per nm²", "note": "This is one patch of 1.5 nm² of one glass, whose sites differ from each other and from other patches'. It has strained small rings, and hollows about 5 Å deep.", "slab's_band_edges_from_the_vacuum_eV": {"r²SCAN+rVV10": {"highest_filled": -8.15, "lowest_empty": -1.93}, "HSE06-D3(BJ)": {"highest_filled": -9.09, "lowest_empty": -1.75}}}}, "precursor_on_the_clean_surfaces": {"Mo(110)": {"cell": "1.12 nm², 64 atoms before the gas, 3×3 k-points and 570 eV", "whole_molecule": {"held_by": "4 bonds between its F and the face's Mo and 2 bonds between its Mo and the face's Mo", "shortest_distances_Å": {"its F to the face's Mo": 2.07, "its Mo to the face's Mo": 3.21}, "its_most_stretched_bond": "Mo–F, by 13%", "bader_charge_of_the_bound_molecule_e": -1.64, "binding_energy_eV": {"r²SCAN+rVV10": -3.39, "rev-vdW-DF2": -2.59, "optB88-vdW": -2.79, "spread": "0.80 eV (24%)"}, "vibrations": "calculated", "desorption": {"log10_prefactor_per_second_at_400_C": 15.7, "log10_rate_constant_per_second": {"r²SCAN+rVV10": [-15.9, -8.8, -4.3], "rev-vdW-DF2": [-8.1, -2.8, 0.6], "optB88-vdW": [-10.0, -4.3, -0.7], "spread": [7.8, 6.0, 4.9]}}}, "fastest_reaction_by_r²SCAN+rVV10_at_400_C": {"equation": "MoF₆ → MoF₄* + F* + F*", "doubts": ["Some of these results are doubtful; see the notes after them."], "sort": "a reaction in which its Mo–F bond parts", "bader_charge_of_the_gas's_atoms_at_its_end_e": -3.02, "reaction_energy_eV": {"r²SCAN+rVV10": -6.16, "rev-vdW-DF2": -5.26, "optB88-vdW": -5.4, "spread": "0.90 eV (15%)"}, "vibrations": "calculated", "notes_on_the_results": {"doubts": ["No barrier was found on the path to its product, so its rate is an upper limit.", "Its reaction energy is that of a lower form of the product, to which no way was calculated."]}}, "other_reactions": [{"equation": "MoF₆ → MoF₄* + F* + F*, in which further bonds part too", "doubts": ["Some of these results are doubtful; see the notes after them."], "r²SCAN+rVV10": {"reaction_energy_eV": -6.08}, "notes_on_the_results": {"doubts": ["Bonds other than its own changed too, and the energies include that.", "Its reaction energy is that of a lower form of the product, to which no way was calculated."]}}]}, "SiO₂": "It isn't given here."}, "inhibitor_on_the_clean_surfaces": {"Mo(110)": {"cell": "1.12 nm², 64 atoms before the gas, 3×3 k-points and 540 eV", "doubts": ["Some of these results are doubtful; see the notes after them."], "whole_molecule": {"held_by": "2 bonds between its Si and the face's Mo and 4 bonds between its O and the face's Mo", "shortest_distances_Å": {"its Si to the face's Mo": 2.6, "its O to the face's Mo": 2.15}, "its_most_stretched_bond": "Si–O, by 22%", "bader_charge_of_the_bound_molecule_e": -0.93, "binding_energy_eV": {"r²SCAN+rVV10": -2.03, "rev-vdW-DF2": -1.76, "optB88-vdW": -1.78, "spread": "0.27 eV (13%)"}, "vibrations": "calculated", "desorption": {"log10_prefactor_per_second_at_400_C": 21.2, "log10_rate_constant_per_second": {"r²SCAN+rVV10": [2.4, 6.6, 9.3], "rev-vdW-DF2": [5.0, 8.6, 10.9], "optB88-vdW": [4.8, 8.5, 10.8], "spread": [2.6, 2.0, 1.6]}}}, "fastest_reaction_by_r²SCAN+rVV10_at_400_C": {"equation": "Si(nPr)(OMe)₃ → SiC₅H₁₃O₂* + CH₂O* + H*, in which further bonds part too", "doubts": ["Some of these results are doubtful; see the notes after them."], "sort": "scission of one of its C–H bonds", "lengths_at_its_top_Å": {"C–H, parting": 1.49}, "bader_charge_of_the_gas's_atoms_at_its_end_e": -1.97, "reaction_energy_eV": {"r²SCAN+rVV10": -3.41, "rev-vdW-DF2": -3.03, "optB88-vdW": -2.95, "spread": "0.46 eV (13%)"}, "vibrations": "calculated and estimated", "log10_prefactor_per_second_at_400_C": 13.3, "notes_on_the_results": {"doubts": ["Bonds other than its own changed too, and the energies include that.", "Its reaction energy is that of a lower form of the product, to which no way was calculated."]}}, "other_reactions": [{"equation": "Si(nPr)(OMe)₃ → Si(nPr)(OMe)₂* + OMe*", "doubts": ["Some of these results are doubtful; see the notes after them."], "r²SCAN+rVV10": {"reaction_energy_eV": -3.01}, "notes_on_the_results": {"doubts": ["Another proposed path, which might be lower, came to nothing in DFT.", "Its reaction energy is that of a lower form of the product, to which no way was calculated."]}}], "notes_on_the_results": {"doubts": ["The bound molecule has a bond far longer than in the gas (Si–O, by 22%), so it's only loosely called whole."]}}, "SiO₂": {"whole_molecule": {"held_by": "2 hydrogen bonds between its O and the face's H", "shortest_distances_Å": {"its O to the face's H": 1.68}, "bader_charge_of_the_bound_molecule_e": 0.07, "binding_energy_eV": {"r²SCAN+rVV10": -1.42, "rev-vdW-DF2": -1.36, "optB88-vdW": -1.7, "HSE06-D3(BJ)": -1.54, "ωB97M-V": -1.47, "spread": "0.34 eV (24%)"}, "vibrations": "calculated", "desorption": {"log10_prefactor_per_second_at_400_C": 20.3, "log10_rate_constant_per_second": {"r²SCAN+rVV10": [7.8, 10.6, 12.4], "rev-vdW-DF2": [8.5, 11.1, 12.8], "optB88-vdW": [5.2, 8.5, 10.7], "HSE06-D3(BJ)": [6.7, 9.7, 11.6], "ωB97M-V": [7.4, 10.3, 12.1], "spread": [3.3, 2.6, 2.1]}}}, "fastest_reaction_by_r²SCAN+rVV10_at_400_C": {"equation": "O–H* + Si(nPr)(OMe)₃ → O–Si(nPr)(OMe)₂* + MeOH", "sort": "exchange of its OMe with the face's O–H", "lengths_at_its_top_Å": {"O–H, parting": 1.36, "Si–O, parting": 1.78, "H–O, forming": 1.08, "Si–O, forming": 2.09}, "reaction_energy_with_the_by_product_in_the_gas_eV": {"r²SCAN+rVV10": -0.9, "rev-vdW-DF2": -0.85, "optB88-vdW": -1.02, "HSE06-D3(BJ)": -1.0, "ωB97M-V": -0.91, "spread": "0.17 eV (19%)"}, "desorption_barrier_of_the_by_product_eV": {"r²SCAN+rVV10": 0.4, "optB88-vdW": 0.43, "HSE06-D3(BJ)": 0.33, "ωB97M-V": 0.39}, "vibrations": "calculated", "log10_prefactor_per_second_at_400_C": 12.0}}}, "inhibitor_layers": {"Mo(110)": {"form": "a layer of SiC₅H₁₃O₂ and CH₂O from Si(nPr)(OMe)₃, held by Si–Mo and O–Mo bonds (Si(nPr)(OMe)₃ → SiC₅H₁₃O₂* + CH₂O* + ½ H₂)", "doubts": ["Some of these results are doubtful; see the notes after them."], "molecules_in_the_cell": 3, "molecules_per_nm2": 2.0, "height_Å": 6.0, "bonds_to_the_face_of_its_largest_fragment": {"Si–Mo": {"for_each_molecule": 1.0, "mean_Å": 2.5}, "O–Mo": {"for_each_molecule": 1.7, "mean_Å": 2.25}}, "share_of_the_face_hidden_from_above": 0.97, "widest_opening_from_above_Å": 0.8, "widest_opening_with_one_missing_Å": 4.0, "energy_of_adding_the_first_eV": {"r²SCAN+rVV10": -2.9, "rev-vdW-DF2": -2.66, "optB88-vdW": -2.62, "spread": "0.28 eV (10%)"}, "loss_by_heat": {"equation": "C₅H₁₃O₂Si* → C₃H₇* + C₂H₆O₂Si*", "doubts": ["Some of these results are doubtful; see the notes after them."], "reaction_energy_eV": {"r²SCAN+rVV10": 0.28, "optB88-vdW": 0.47}, "vibrations": "calculated and estimated", "log10_rate_of_crossing_its_top_per_molecule_per_second": {"r²SCAN+rVV10": [6.9, 8.1], "rev-vdW-DF2": [5.3, 7.1, 8.2], "optB88-vdW": [4.3, 6.2, 7.5]}, "notes_on_the_results": {"doubts": ["By r²SCAN+rVV10 at 400 °C its product mostly falls back, so its rate of crossing is an upper limit on its decomposing by this path.", "A stretch of its way has no located saddle, and a higher one may lie there.", "In C₅H₁₃O₂Si* → C₃H₇* + C₂H₆O₂Si* nothing was followed to the gas. Its products lie where the path ended, which may be far above their lowest places. So the molecule may decompose nearly as fast as it crosses that top.", "Its molecules also rest on the face by a fully bonded N, O or S. Scissions at that atom weren't searched, so the layer may go far sooner than this."]}}, "loss_by_H₂": {"equation": "C₅H₁₃O₂Si* + H₂ → C₅H₁₄O₂Si + H*", "doubts": ["An estimate of a top's vibrations is raised by 0.07 eV at 500 K, which is the median excess of the calculated ones in like losses.", "Some of these results are doubtful; see the notes after them."], "reaction_energy_with_the_by_product_in_the_gas_eV": {"r²SCAN+rVV10": 1.07, "rev-vdW-DF2": 1.0, "optB88-vdW": 1.25, "spread": "0.25 eV (23%)"}, "vibrations": "calculated and estimated", "log10_rate_per_molecule_per_second": {"r²SCAN+rVV10": [-6.3, -3.9, -2.4], "rev-vdW-DF2": [-6.1, -3.8, -2.3], "optB88-vdW": [-6.0, -3.7, -2.2], "spread": [0.3, 0.2, 0.2]}, "notes_on_the_results": {"doubts": ["Its top has no imaginary vibration among the atoms that were moved, so it's very flat, or needs more of the face to move.", "Its saddle is very loose, or another motion's.", "A path with a saddle 1.15 eV lower was passed over, for its poorer product or its other stages.", "The layer is crowded, in that its weakest molecule gains 1.0 eV less than a lone one in r²SCAN+rVV10. Any one molecule's loss can relieve that, so a fast loss may only thin the layer."]}}, "notes_on_the_results": {"doubts": ["A lone molecule's first product reacted further as DFT relaxed it, and the layer is of what it became. In a crowded layer that might not happen.", "The program warned of the cell with 4 molecules (density in vacuum)."]}}, "SiO₂": {"form": "a layer of SiC₅H₁₃O₂ from Si(nPr)(OMe)₃, held by Si–O bonds, in place of some of the face's H (Si(nPr)(OMe)₃ + H* → SiC₅H₁₃O₂* + CH₄O)", "molecules_in_the_cell": 4, "molecules_per_nm2": 2.8, "height_Å": 4.7, "bonds_to_the_face": {"Si–O": {"for_each_molecule": 1.0, "mean_Å": 1.64}}, "hydrogen_bonds": {"the face's O–H to its O": {"for_each_molecule": 0.2, "mean_Å": 1.66}}, "share_of_the_face_hidden_from_above": 0.97, "widest_opening_from_above_Å": 0.7, "widest_opening_with_one_missing_Å": 4.2, "face's_protons_left_in_the_cell": {"O–H": 2}, "energy_of_adding_the_first_eV": {"r²SCAN+rVV10": -0.97, "rev-vdW-DF2": -0.94, "optB88-vdW": -1.12, "HSE06-D3(BJ)": -1.1, "ωB97M-V": -1.0, "spread": "0.18 eV (19%)"}, "loss_by_heat": {"equation": "C₅H₁₃O₂Si* + H* → C₃H₈ + C₂H₆O₂Si*", "doubts": ["The step C₅H₁₃O₂Si* + H* → C₃H₈ + C₂H₆O₂Si* uses up a cell's 2 remaining acidic H, so by itself it can take at most 2 of its 4 molecules, and only thins the layer.", "Some of these results are doubtful; see the notes after them."], "reaction_energy_with_the_by_product_in_the_gas_eV": {"r²SCAN+rVV10": -0.63, "rev-vdW-DF2": -0.66, "optB88-vdW": -0.49, "HSE06-D3(BJ)": -0.66, "ωB97M-V": -0.55, "spread": "0.17 eV (27%)"}, "vibrations": "calculated", "log10_rate_per_molecule_per_second": {"r²SCAN+rVV10": [-11.5, -6.1, -2.7], "rev-vdW-DF2": [-10.9, -5.7, -2.3], "optB88-vdW": [-11.9, -6.5, -3.0], "HSE06-D3(BJ)": [-12.1, -6.6, -3.1], "ωB97M-V": [-13.3, -7.5, -3.8], "spread": [2.4, 1.8, 1.5]}, "notes_on_the_results": {"doubts": ["A stretch of its way has no located saddle, and a higher one may lie there.", "The step C₅H₁₃O₃Si* + H* → C₅H₁₄O₃Si uses up a cell's 2 remaining acidic H, so by itself it can take at most 2 of its 4 molecules, and only thins the layer.", "The layer is crowded, in that its weakest molecule gains 0.3 eV less than a lone one in r²SCAN+rVV10. Any one molecule's loss can relieve that, so a fast loss may only thin the layer."]}}, "loss_by_H₂": {"equation": "C₅H₁₃O₂Si* + H₂ → C₅H₁₄O₂Si + H*", "doubts": ["Some of these results are doubtful; see the notes after them."], "reaction_energy_with_the_by_product_in_the_gas_eV": {"r²SCAN+rVV10": 2.1, "rev-vdW-DF2": 1.87, "optB88-vdW": 2.33, "HSE06-D3(BJ)": 1.99, "ωB97M-V": 2.19, "spread": "0.46 eV (22%)"}, "vibrations": "calculated", "log10_rate_per_molecule_per_second": {"r²SCAN+rVV10": [-22.1, -16.5, -12.9], "rev-vdW-DF2": [-21.6, -16.1, -12.6], "optB88-vdW": [-22.2, -16.6, -13.0], "HSE06-D3(BJ)": [-22.1, -16.5, -12.9], "ωB97M-V": [-22.9, -17.1, -13.5], "spread": [1.3, 1.0, 0.9]}, "notes_on_the_results": {"doubts": ["This is of H₂'s binding. No bound state of the whole molecule was found.", "The layer is crowded, in that its weakest molecule gains 0.3 eV less than a lone one in r²SCAN+rVV10. Any one molecule's loss can relieve that, so a fast loss may only thin the layer."]}}, "notes_on_the_results": {"doubts": ["By r²SCAN+rVV10 this form wouldn't be taken up in 100 s at 100 Pa and then stay for a second, between 100 and 300 °C, so the layer may not form."]}}}, "precursor_on_a_full_layer": {"Mo(110)": {"note": "These take the layer as given, though r²SCAN+rVV10 doesn't show it to stay at 250 or 400 or 550 °C.", "cell": "1.54 nm², with 163 atoms in the slab and its layer, 2×2 k-points and a cutoff of 570 eV", "doubts": ["Some of these results are doubtful; see the notes after them."], "not_searched": ["No further reaction was searched, since in the learned potential the precursor reacts freely with the face itself."], "whole_molecule": {"held_by": "the charge that it has traded with the surface, with no bond or hydrogen bond, going by distances", "shortest_distances_Å": {"its F to an inhibitor's H": 2.16}, "height_of_its_Mo_above_the_undisturbed_layer's_highest_heavy_atom_Å": 0.1, "bader_charge_of_the_bound_molecule_e": -0.97, "binding_energy_eV": {"r²SCAN+rVV10": -2.12, "rev-vdW-DF2": -1.72, "optB88-vdW": -2.03, "spread": "0.40 eV (19%)"}, "vibrations": "estimated", "desorption": {"log10_prefactor_per_second_at_400_C": 15.3, "log10_rate_constant_per_second": {"r²SCAN+rVV10": [-3.8, 0.5, 3.2], "rev-vdW-DF2": [0.1, 3.5, 5.6], "optB88-vdW": [-2.9, 1.2, 3.8], "spread": [3.9, 3.0, 2.4]}}}, "notes_on_the_results": {"doubts": ["The bound precursor is partly or wholly an ion, with no bond to the face or the layer. Such ions repel, so this binding holds only for about one to a cell, and doesn't show that they would fill the sites. No hybrid checked that transfer of charge, which semilocal functionals tend to overstate."]}}, "SiO₂": {"note": "These take the layer as given, though r²SCAN+rVV10 doesn't show it to stay at 250 or 400 or 550 °C.", "whole_molecule": {"held_by": "no bond or hydrogen bond, going by distances", "shortest_distances_Å": {"its F to an inhibitor's H": 2.46}, "height_of_its_Mo_above_the_undisturbed_layer's_highest_heavy_atom_Å": 1.2, "bader_charge_of_the_bound_molecule_e": -0.07, "binding_energy_eV": {"rev-vdW-DF2": -0.2, "optB88-vdW": -0.38, "HSE06-D3(BJ)": -0.28}, "vibrations": "estimated", "desorption": {"log10_rate_constant_per_second": {"r²SCAN+rVV10": ["at once", "at once", "at once"], "rev-vdW-DF2": ["at once", "at once", "at once"], "optB88-vdW": [13.0, "at once", "at once"], "HSE06-D3(BJ)": ["at once", "at once", "at once"]}}}, "fastest_reaction_by_r²SCAN+rVV10_at_400_C": {"equation": "O–[C₅H₁₃O₂Si]* + MoF₆ → O–MoF₅* + [C₅H₁₃O₂Si]F, where the inhibitor's group is in square brackets", "doubts": ["Some of these results are doubtful; see the notes after them."], "sort": "an attack across the Si–O bond that anchors the inhibitor", "lengths_at_its_top_Å": {"Si–O, parting": 1.95, "Si–F, forming": 1.87, "Mo–O, forming": 2.07}, "vibrations": "estimated", "log10_prefactor_per_second_at_400_C": 12.4, "notes_on_the_results": {"doubts": ["Its saddle is so flat that the precursor's and the reacting atoms' vibrations show no unstable mode, so it may be only a shoulder."]}}, "other_reactions": [{"equation": "O–H* + MoF₆ → O–MoF₅* + HF"}, {"equation": "MoF₆ → MoF₅* + F*", "doubts": ["Some of these results are doubtful; see the notes after them."], "r²SCAN+rVV10": {"reaction_energy_eV": -0.07}, "notes_on_the_results": {"doubts": ["At 400 °C its product mostly falls back.", "Its saddle wasn't followed down to the reactants and the products.", "Other bonds changed too, or an inhibitor was pushed up, and the energies include that."]}}]}}, "precursor_on_a_layer_with_one_molecule_missing": {"SiO₂": {"note": "These take the layer as given, though r²SCAN+rVV10 doesn't show it to stay at 250 or 400 or 550 °C.", "whole_molecule": {"held_by": "no bond or hydrogen bond, going by distances", "shortest_distances_Å": {"its F to an inhibitor's H": 2.43}, "height_of_its_Mo_above_the_undisturbed_layer's_highest_heavy_atom_Å": -1.4, "bader_charge_of_the_bound_molecule_e": -0.06, "binding_energy_eV": {"r²SCAN+rVV10": -0.57, "rev-vdW-DF2": -0.44, "optB88-vdW": -0.69, "HSE06-D3(BJ)": -0.53, "spread": "0.25 eV (44%)"}, "vibrations": "estimated", "desorption": {"log10_prefactor_per_second_at_400_C": 15.3, "log10_rate_constant_per_second": {"r²SCAN+rVV10": [11.2, 12.1, 12.7], "rev-vdW-DF2": [12.4, 13.1, "at once"], "optB88-vdW": [10.0, 11.2, 12.0], "HSE06-D3(BJ)": [11.5, 12.4, 12.9], "spread": [2.4, 1.9, null]}}}, "fastest_reaction_by_r²SCAN+rVV10_at_400_C": {"equation": "O–H* + MoF₆ → O–MoF₅* + HF", "sort": "exchange of its F with the face's O–H", "lengths_at_its_top_Å": {"O–H, parting": 1.12, "H–F, forming": 1.24, "Mo–O, forming": 1.97}, "reaction_energy_with_the_by_product_in_the_gas_eV": {"r²SCAN+rVV10": -0.12, "rev-vdW-DF2": -0.06, "optB88-vdW": -0.28, "HSE06-D3(BJ)": -0.24, "spread": "0.22 eV (183%)"}, "desorption_barrier_of_the_by_product_eV": "The products lie under 0.1 eV higher apart than where the path ended, which may be a strained state.", "vibrations": "calculated and estimated", "log10_prefactor_per_second_at_400_C": 11.1}, "other_reactions": [{"equation": "MoF₆ → MoF₅* + F*", "doubts": ["Some of these results are doubtful; see the notes after them."], "r²SCAN+rVV10": {"reaction_energy_eV": -1.24}, "notes_on_the_results": {"doubts": ["At 400 °C its product mostly falls back.", "Its product is a neutral MoHOF₅ with no bond to the face or the layer, which could desorb. That wasn't calculated, so its rate isn't that of anything's staying, and leaves out any escape before that product falls back.", "Its saddle is so flat that the precursor's and the reacting atoms' vibrations show no unstable mode, so it may be only a shoulder."]}}]}}, "comparison": {"about": "These are calculated steps on ideal slabs, and no forecast of whether or where a film grows, even where the methods agree. A rule that we built on such steps called 22 of 50 published cases of selective deposition rightly (44%), where always saying “no selectivity” gets 25. What follows comes from the same states as the rates above. The precursor's uptake is how often an empty site gains it for at least a second. Where the bound molecule stays that long, every collision is assumed to count, less any that a calculated saddle before that state turns back. Otherwise it's the collisions times the chance of its likeliest reaction that leaves its central atom there. It has a range where a product can fall back or carry that atom off, or where the whole molecule, if it ignored its neighbours, would fill most sites but leaves within a second, as the further step that uses that state up takes a second or no time. Where r²SCAN+rVV10 has a by-product leave within that second, its calculated exit is the further step, and gives no range. By our own criterion the inhibitor stays where a lone molecule takes the layer's form within 100 s at 100 Pa, and then can't return to the gas within a second. A form that loses an H to a metal, or an acidic one to a bare metallic nitride's N or a metal's adsorbed O (whose hop to the metal is assumed), stays instead unless it's over 0.2 eV uphill in free energy, with that H adsorbed or gone as H₂ at 0.1 Pa, and always where we lack the H's energy. The layer is then taken to be complete, unless heat removes one of its molecules, or takes one over the top of a scission on a metal (other than a β hydrogen's), within a second, which may only thin it, and the precursor then has no rate. Nor has it where a form that wouldn't last crosses such a top, or loses one of two fragments other than H, sooner than it returns to the gas. Otherwise, where no form stays the surface is taken to be clean, though a few molecules may still break there, and where only another form does, whose layer wasn't calculated, the precursor has no rate. A layer is full by our own cut-off on what a further molecule gains, and a missing molecule's site is as it was before the inhibitor came. Further bonds, cross-links and reactions of a molecule's leftover ligands are left out, and only a few sorts of loss were searched. A form that has given off a by-product is assumed not to return, though on a hydroxylated oxide it might, by taking a neighbouring OH's proton.", "the_inhibitor's_fate": {"Mo(110)": {"note": "These leave out a possible way of decomposing, which wasn't searched.", "r²SCAN+rVV10": ["thins or decomposes", "thins or decomposes", "thins or decomposes"], "rev-vdW-DF2": ["thins or decomposes", "thins or decomposes", "thins or decomposes"], "optB88-vdW": ["thins or decomposes", "thins or decomposes", "thins or decomposes"]}, "SiO₂": {"r²SCAN+rVV10": ["reacts too slowly to stay", "reacts too slowly to stay", "reacts too slowly to stay"], "rev-vdW-DF2": ["reacts too slowly to stay", "reacts too slowly to stay", "reacts too slowly to stay"], "optB88-vdW": ["stays", "stays", "reacts too slowly to stay"], "HSE06-D3(BJ)": ["reacts too slowly to stay", "reacts too slowly to stay", "reacts too slowly to stay"], "ωB97M-V": ["reacts too slowly to stay", "reacts too slowly to stay", "reacts too slowly to stay"]}}, "at_400_C": {"the inhibitor": "By r²SCAN+rVV10, on Mo(110) the inhibitor thins or decomposes, and on SiO₂ it reacts too slowly to stay. On Mo(110) heat breaks up a better-held molecule of the layer in very roughly 10^-7 s (C₅H₁₃O₂Si* → C₃H₇* + C₂H₆O₂Si*, +0.3 eV), though its fragments may rejoin. What that leaves can differ from the calculated gap. On Mo(110) the layer is of what a lone molecule went on to become (Si(nPr)(OMe)₃ → SiC₅H₁₃O₂* + CH₂O* + ½ H₂) after scission of one of its C–H bonds, which might not happen in a crowd. On SiO₂ the inhibitor would react in about 10^3.2 s, so a longer dose or a slightly lower barrier would leave some of it. By optB88-vdW, on SiO₂ it stays."}}, "run_times": {"about": "Measured hours of all the calculations that this pair draws on, most of which other records share. A card is a GPU.", "programs": ["dft", "dft", "PET-MAD-S 1.6.0", "dft-python", "simple-dftd3 1.7"], "r²SCAN+rVV10": {"core_hours": 2827.85, "card_hours": 0.33}, "rev-vdW-DF2": {"core_hours": 220.65}, "optB88-vdW": {"core_hours": 212.02}, "HSE06-D3(BJ)": {"core_hours": 28.71, "card_hours": 0.13}, "ωB97M-V": {"core_hours": 0.5, "card_hours": 0.23}, "searches, and other runs": {"core_hours": 670.22, "card_hours": 0.18}}}